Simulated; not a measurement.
{"material": "amorphous Si₅₆Al₃₅Zr₉ oxynitride with 34% N", "nominal_atomic_percent": {"Al": 13.67, "N": 20.72, "O": 40.22, "Si": 21.88, "Zr": 3.52}, "how_its_cells_were_made": "The learned potential PET-MAD-S 1.6 cooled 6 melts of about 99 atoms (starting temperature 3800 to 4100 K) at 84 to 90 K/ps, with its pressure corrected to DFT's, to 45% of their starting temperature, and then to 300 K in a few ps. VASP, in r²SCAN+rVV10 without spin, then relaxed each glass's atoms and volume at 0 K. Springs kept the hot anions from pairing. So fast a quench leaves more disorder than a real glass has, and the composition may really crystallise or unmix.", "cell": "Number 5 of 6. One cell's values scatter about the glass's.", "atoms_in_the_cell": {"Al": 14, "N": 20, "O": 39, "Si": 21, "Zr": 3}, "structure": {"method": "A learned potential's quench, last relaxed in r²SCAN+rVV10 by our DFT code.", "cubic_cell_side_angstrom": 10.347, "positions_angstrom": {"Al": [[5.17, 3.04, 4.26], [8.64, 3.64, 8.47], [6.28, 8.72, 0.24], [1.46, 1.79, 0.54], [6.63, 5.67, 9.77], [0.79, 4.83, 6.91], [9.33, 5.47, 4.43], [2.48, 6.82, 7.75], [8.01, 3.2, 5.87], [1.67, 9.81, 7.22], [3.31, 5.5, 4.72], [5.5, 7.21, 7.72], [9.1, 0.13, 9.88], [4.8, 7.55, 2.98]], "N": [[1.34, 8.03, 7.09], [2.04, 8.23, 0.92], [7.12, 2.66, 1.18], [6.05, 6.4, 3.7], [7.24, 10.32, 0.15], [4.01, 1.56, 4.29], [2.63, 5.27, 6.51], [8.79, 6.74, 3.23], [5.11, 1.54, 10.01], [3.84, 3.19, 8.22], [1.88, 2.17, 6.43], [2.64, 9.93, 5.59], [0.96, 3.09, 1.85], [4.92, 4.57, 5.47], [7.18, 5.46, 1.25], [1.87, 5.45, 0.72], [2.87, 0.41, 8.4], [0.02, 0.36, 6.97], [6.08, 0.65, 2.67], [9.87, 3.51, 7.1]], "O": [[1.04, 5.64, 8.47], [3.93, 9.33, 2.63], [5.46, 9.96, 8.16], [7.23, 2.83, 7.4], [3.27, 3.21, 0.79], [9.82, 4.25, 10.02], [8.58, 9.44, 3.86], [5.29, 3.82, 2.72], [6.76, 2.49, 4.77], [7.79, 4.87, 5.19], [9.09, 8.31, 6.35], [4.15, 6.78, 1.53], [9.98, 8.8, 1.88], [4.03, 7.92, 6.94], [10.31, 4.09, 4.08], [7.65, 0.28, 6.18], [2.76, 4.69, 3.26], [2.56, 0.6, 1.12], [0.44, 8.09, 4.39], [3.56, 7.31, 4.44], [9.27, 2.01, 5.28], [9.2, 1.99, 2.88], [8.56, 1.99, 9.32], [10.11, 6.87, 0.11], [8.31, 9.83, 8.37], [6.47, 6.87, 6.33], [1.25, 1.54, 4.06], [10.29, 6.04, 5.84], [7.76, 5.08, 8.69], [5.0, 5.54, 8.04], [5.09, 9.33, 4.71], [0.06, 9.32, 9.7], [5.41, 4.29, 10.34], [6.49, 8.01, 1.85], [4.42, 9.37, 0.11], [10.15, 1.11, 0.61], [6.24, 7.41, 9.37], [3.27, 6.96, 9.3], [1.48, 2.45, 9.24]], "Si": [[2.28, 4.19, 1.78], [2.5, 2.06, 8.06], [4.32, 0.15, 9.17], [3.75, 8.66, 5.48], [4.35, 3.11, 9.89], [0.29, 2.66, 3.38], [4.13, 4.54, 7.11], [0.38, 8.32, 0.53], [2.52, 1.2, 5.07], [6.32, 5.75, 5.22], [7.23, 6.63, 2.49], [0.1, 1.99, 6.49], [2.91, 6.8, 0.51], [0.5, 5.5, 10.01], [6.26, 4.07, 1.5], [9.54, 8.26, 3.34], [0.2, 7.68, 5.97], [4.76, 0.18, 3.59], [6.35, 1.15, 1.04], [8.92, 9.82, 6.86], [3.1, 9.48, 1.21]], "Zr": [[6.93, 1.0, 8.24], [9.13, 2.79, 0.91], [7.84, 0.87, 4.05]]}}, "density": {"method": "The volume that VASP's r²SCAN+rVV10 gave after the learned potential's quench.", "known_error": "It was 4% from the measured density (root mean square) in 45 oxide glasses and dense films.", "g_per_cm3": 3.22}, "thermal_conductivity": {"method": "Calculated by the harmonic theory of Allen and Feldman, in r²SCAN+rVV10 without spin, by our plane-wave PAW DFT code. That relaxed the cell's atoms again at its volume, to 0.003 eV/Å, and found its force constants by perturbation theory, at 500 eV and Γ. They were interpolated to 4×4×4 wavevectors, with the long-ranged forces of the Born charges. A mode's diffusivity sums its couplings to the others by the heat flux, and we gave that sum's delta function a Gaussian's standard deviation of 1.6 meV, which is four spacings of the lower half of the modes. The modes have Bose–Einstein statistics, and the structure is frozen at every temperature. Anharmonicity, the long free paths of sound waves, any electrons' heat and a film's interfaces are left out.", "known_error": "It usually reads low, and it failed its check on films. For about 55 bulk oxide glasses at room temperature, it gave a median 0.8 of the measured value, and 0.65 to 1.1 for eight in ten. About a quarter of those were measured as diffusivities, which we multiplied by our own heat capacities. For 19 oxide and nitride films the median was 0.8 too, but that range was 0.5 to 1.6, and it predicted the changes between one laboratory's films no better than assuming none. In–Zn and In–Ga–Zn oxides read 0.45 to 0.75, and no oxide of Hf or Zr could be checked. Other temperatures are nearly unchecked, and the cold values can be much lower still, as Si₃N₄'s was at 100 K.", "at_300_k_w_per_m_k": 1.16, "along_x_y_and_z_at_300_k_w_per_m_k": [1.03, 1.2, 1.26], "by_temperature_w_per_m_k": {"100 K": 0.463, "150 K": 0.718, "200 K": 0.911, "250 K": 1.05, "300 K": 1.16, "400 K": 1.3, "500 K": 1.39, "600 K": 1.44}}, "dielectric_response": {"method": "Perturbation theory in r²SCAN+rVV10 by our DFT code, on a shifted 2×2×2 mesh, with the ions' part from the harmonic modes at Γ. One soft mode can dominate that part in a cell.", "known_error": "These weren't themselves checked against measurements. In 356 oxide cells both constants were a median 2% above those of a method in VASP, whose static constant erred by about 25% against measured oxides. That one was 1.6 to 1.8 times too high for five of nine films with much La or Zr, and only 0.4 to 0.6 of the four highest measured constants, those of Nb₂O₅, SrTa₂O₆, LaLuO₃ and a bismuth borate.", "electronic_dielectric_constant": 3.3, "static_dielectric_constant": 8.52, "mean_born_charges_e": {"Al": 2.87, "N": -2.27, "O": -1.95, "Si": 3.24, "Zr": 4.49}}, "run_times": ["r²SCAN+rVV10 relaxation, perturbation theory with a field and Allen–Feldman sums in our DFT code (97 atoms): 314 s on 16 vCPUs (AMD EPYC)."]}